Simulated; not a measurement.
{"formula": "PdAuGa4", "space_group": "P4/mmm", "property": "electric field gradients and quadrupole couplings", "method": {"name": "r²SCAN", "program": "our DFT code", "known_error": "These runs use's own PAW data, which differ from the ground state's."}, "notes": ["The gradients are for atoms at rest. Vzz is the tensor's principal value of largest size. A coupling is the size of eQVzz/h, for the isotope's tabulated quadrupole moment Q (Stone, IAEA, INDC(NDS)-0833, 2021).", "Spin–orbit coupling is left out, which can move the gradients at and beside Au. In our tests it moved some heavy elements' by next to nothing, and Bi's in Bi₂Se₃ by over half."], "caution": "Some of these results are doubtful; see the notes after them.", "values": {"sites": {"Pd": {"Vzz_1e21_V_per_m2": 0.26, "asymmetry": 0.0, "isotope": "105Pd", "quadrupole_coupling_size_MHz": 4.11, "highest_NQR_line_MHz": 1.23}, "Au": {"Vzz_1e21_V_per_m2": -2.95, "asymmetry": 0.0, "Vzz_axis": "along c", "isotope": "197Au", "quadrupole_coupling_size_MHz": 39.0, "highest_NQR_line_MHz": 19.5}, "Ga": {"Vzz_1e21_V_per_m2": -2.13, "asymmetry": 0.95, "isotope": "69Ga", "quadrupole_coupling_size_MHz": 8.81, "highest_NQR_line_MHz": 5.03}}}, "structure": {"cell": {"a": 4.228, "c": 6.055}, "sites": [["Pd", "1a", 0, 0, 0], ["Au", "1d", 0.5, 0.5, 0.5], ["Ga", "4i", 0, 0.5, 0.2383]], "relaxed_in": "r²SCAN", "starting_structure": "a calculated one from the Alexandria database"}, "ground_state": {"method": "r²SCAN", "program": "our DFT code", "energy_above_hull_meV_per_atom": 3, "magnetic_order": "none"}, "notes_on_the_results": {"notes": ["At Au, a coarser mesh of k-points changes the gradient by 7%.", "By Löwdin's projections in our DFT code, Au's d orbitals hold 9.50 electrons, and dxy + dx²−y² − (dxz + dyz)/2 − dz² is +0.01, with z along the axis of Vzz. These counts move charge from anions to cations, so they compare only between sites with like neighbours, and to about 0.03 electron. A positive imbalance makes Vzz more positive, but uneven p orbitals, which aren't counted, often outweigh it.", "The gradient at Pd is what is left of large parts that cancel. In our repeats of gradients over 0.3 × 10²¹ V/m² that passed our other checks, our DFT code's and VASP's sizes differed by over a quarter at 3 of 36 sites of Pd.", "The gradient at Au is less sure than the known error says. Those of linear gold(I) were 11 to 38% too small, and those of square-planar gold(III) up to 1.9 mm/s off, most of all where the measured one is near zero.", "At Pd and Ga, a coarser mesh of k-points may change the gradient by up to a quarter, or by 0.04 × 10²¹ V/m² where it is small.", "Where the asymmetry is near 1, Vzz's sign and axis say little."]}, "run_times": {"this_property": ["Our DFT code, r²SCAN single point with electric field gradients (6 atoms, 3,528 k-points): 42 s on 4 vCPUs (Intel Xeon).", "Our DFT code, r²SCAN single point with electric field gradients on a coarser k-mesh as a check (6 atoms, 1,694 k-points): 36 s on 4 vCPUs (Intel Xeon).", "Our DFT code, r²SCAN single point (6 atoms, 810 k-points): 15 s on 4 vCPUs (AMD EPYC).", "Together these used 6.2 vCPU-minutes."]}}